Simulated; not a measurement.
{"formula": "KRuIrO6", "space_group": "P312", "property": "refractive index and optical absorption", "method": {"name": "r²SCAN by independent particles, moved to HSE06's gap, without excitons, local fields, phonons or spin–orbit coupling", "program": "dft", "known_error": "In our test on PbTe, whose gap spin–orbit coupling nearly closes, this method falsely made it a solar cell of 28% efficiency."}, "notes": ["Spin–orbit coupling, which is left out, may change the gap and this spectrum.", "The onsets share the error of HSE06's gap. In our one test on a magnet of a 4d or 5d metal HSE06's gap was about 2 eV wider than the measured one, and in 44 magnetic insulators of 3d metals it missed by 0.7 eV on average.", "Coordinates of k are in the reciprocal axes of the conventional cell.", "The remaining notes are on the crystal's structure and ground state.", "The ground state's two gaps alone don't show whether spin–orbit coupling has inverted the bands.", "With spin–orbit coupling a gap in r²SCAN is usually too narrow, unless the bands are inverted, so it needn't be nearer the real one than the gap without.", "The magnetic orders were compared without spin–orbit coupling, which is strong on Ru and Ir, and can change which is lowest.", "r²SCAN can choose the wrong magnetic order, or give one to a crystal that really has none."], "caution": "Some of these results are doubtful; see the notes after them.", "values": {"refractive_index_at_long_wavelengths": 2.82, "electronic_permittivity": 8.2, "refractive_index_at_589_nm": 4.29, "refractive_index_at_589_nm_by_polarisation": {"across c": 5.34, "along c": 2.2}, "birefringence_at_long_wavelengths": 1.042, "birefringence_at_589_nm": 3.139, "abbe_number": null, "onset_of_direct_absorption_at_1_per_μm_eV": 1.45, "onset_above_band_gap_eV": 0.08, "onset_of_direct_absorption_at_10_per_μm_eV": 1.94, "direct_absorption_at_589_nm_per_μm": 35, "efficiency_of_an_ideal_solar_cell_0.5_μm_thick_by_direct_absorption_percent": 28.3}, "structure": {"cell": {"a": 5.227, "c": 5.788}, "sites": [["K", "1a", 0, 0, 0], ["Ru", "1d", "1/3", "2/3", 0.5], ["Ir", "1f", "2/3", "1/3", 0.5], ["O", "6l", -0.0011, 0.3829, 0.6785]], "relaxed_in": "r²SCAN", "starting_structure": "a calculated one from the Alexandria database"}, "ground_state": {"method": "r²SCAN", "program": "dft", "energy_above_hull_meV_per_atom": 33, "magnetic_order": "ferrimagnetic", "kind_of_order_is_decided_in_this_method": false}, "notes_on_the_results": {"notes": ["Spin–orbit coupling takes much of r²SCAN's gap, so this spectrum, which lacks it, may be far from the real one.", "Every transition is moved up by 1.10 eV, which makes the least direct gap 1.37 eV, as in HSE06. That is also its band gap.", "The transition across r²SCAN's least direct gap, at a point near k = (0.34, 0.33, 0.01), is forbidden or nearly so: its Kane energy 2|p|²/m is under 0.01 eV. No transition at that point up to 3.0 eV higher has a mean Kane energy of 1 eV.", "Some polarisation reaches 1 per μm at 1.39 eV, and at 1.51 eV all of them do, a spread of 0.12 eV. By axis, it is first reached at 1.51 eV across c and 1.39 eV along c.", "Up to 8 eV, the mean ε₂, smoothed by 0.1 eV, has peaks of 19 at 2.3 eV and 3.4 at 4.4 eV.", "Light of 589 nm lies above the direct gap, so the index there is the real part of a complex one, which we haven't tested and which can change fast with the wavelength. The mean index doesn't rise from 656 nm to 486, where it is 4.14 and 3.00, so it has no Abbe number.", "The mean indices, the absorption, its onsets and the efficiency are from n and k averaged over the three principal polarisations, whose permittivities are the eigenvalues of the complex tensor. The electronic permittivity is the mean of those eigenvalues in the static limit, and so needn't be the mean index squared. At 589 nm the three polarisations have indices of 2.20, 5.34 and 5.34, and coefficients 4πk/λ of 5.2, 49 and 49 per μm. Where the polarisations differ much, a real film or powder can be far from their mean, depending on its grains' size and orientation.", "Sunlight (AM1.5G) offers 34.0 mA/cm² above the band gap of 1.37 eV, of which a film 500 nm thick on a mirror, with no reflection at its front, absorbs 28.7. With only the radiative loss of a perfect absorber with that gap, a film's efficiency would be 28.3%. That is as uncertain as the absorption near the edge.", "The shift exceeds the gap that it corrects, so the strength of the absorption near the edge is uncertain. Where that absorption is strong, the index is uncertain too, even at long wavelengths. In a magnet one shift for all transitions is crude, and those within an ion's own shell, which colour many such crystals, are missing. If p, d or f levels of Ir form a band edge, spin–orbit coupling mixes them, which can brighten a weak or forbidden transition, though not one that parity forbids, and can shrink the spread between polarisations.", "HSE06 can hold up moments and open a false gap in a compound of a 4d or 5d metal that is really a metal, as many ruthenates and molybdates are.", "The remaining notes are on the crystal's structure and ground state.", "Without a U, the gap in r²SCAN of a compound with moments on an open d shell can be several times too narrow."]}, "run_times": {"this_property": ["HSE06 single point with band energies (9 atoms, 4×4×4 k-mesh, bands at 2 k-points, spin-polarised): 38 s on 16 vCPUs (Intel Xeon).", "r²SCAN single point with independent-particle optics (9 atoms, 392 k-points, 79 bands, k·p interpolation between the k-points, spin-polarised): 1.8 min on 4 vCPUs (Intel Xeon).", "r²SCAN single point with independent-particle optics (9 atoms, 392 k-points, 1 k-point for the optics, 22 empty bands, spin-polarised): 84 s on 4 vCPUs (Intel Xeon).", "Together these used 23 vCPU-minutes."]}}